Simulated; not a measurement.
{"formula": "Ba2BiAs", "space_group": "Cmcm", "property": "orbital make-up of the electronic states", "method": {"name": "r²SCAN+rVV10, with Löwdin's projections of the states", "program": "our DFT code", "known_error": "In our tests on 61 crystals, our DFT code and VASP agreed within 0.05 eV on a centre and 1 point on a share nine times in ten, but another choice of orbitals often changes a share by 10 to 60% of itself, and typically moves a centre by 0.1 eV, or by 0.3 for an early metal's d and 0.7 for a metal's p."}, "notes": ["Our DFT code projects the states on free atoms' orbitals, made orthogonal by Löwdin's method, and our own script averages over energy, so counts and shares are approximate.", "A shell's centre is the mean energy of the middle 80% of its filled states, over all its element's atoms, and its marks are the means around their 10% and 90% points. Its count includes its share of the bonds, so a formally empty shell has one too.", "Energies are from the Fermi level, and states are counted down to −17 eV. A shell may have gaps between its marks, so its centre is a mean and needn't be a level. Weight in a distant band can pull a mark far out, and the centre too.", "Densities of states are of both spins, and are converged to about 5%, except beside narrow peaks and in dips. Those at the Fermi level are averaged over about 0.1 eV, so beside a steep edge they take in its tail.", "The rest of the states lies in shells that aren't named, such as most elements' outer s, or in no orbital, as between the atoms. Most metals' empty p shells aren't projected on, so their neighbours' counts and shares take in part of that weight.", "The empty d shell of Ba is projected on for the shares, and not for the counts.", "The d shell of Ba is wide enough to take in part of the neighbours' states, so its weight at the Fermi level can be too high.", "These states are calculated without spin–orbit coupling, which would split Ba 5p and Bi 6p."], "caution": "The crystal's structure or ground state is in some doubt; see the notes after the results.", "values": {"filled_shells": {"Ba 5p": {"electrons_per_atom": 6.0, "centre_eV": -14.08, "lower_mark_eV": -14.5, "upper_mark_eV": -13.5}, "Bi 6s": {"electrons_per_atom": 1.8, "centre_eV": -10.43, "lower_mark_eV": -11.6, "upper_mark_eV": -9.1}, "Bi 6p": {"electrons_per_atom": 4.3, "centre_eV": -1.92, "lower_mark_eV": -4.1, "upper_mark_eV": -0.5}, "As 4s": {"electrons_per_atom": 1.8, "centre_eV": -10.16, "lower_mark_eV": -12.1, "upper_mark_eV": -9.3}, "As 4p": {"electrons_per_atom": 4.5, "centre_eV": -2.21, "lower_mark_eV": -4.1, "upper_mark_eV": -1.1}}, "states_at_the_fermi_level_per_eV_per_atom": 0.13, "mean_states_per_eV_per_atom_in_ranges_from_the_fermi_level": {"−1.5 to 0 eV": 0.5, "−0.3 to 0 eV": 0.31, "0 to 0.3 eV": 0.17, "0 to 1.5 eV": 0.49}, "shares_at_the_fermi_level_percent": {"Bi 6p": 45, "Ba 5d": 30, "As 4p": 14, "As 4s": 2, "Bi 6s": 1, "the rest": 8}, "states_at_the_fermi_level_per_eV_per_atom_of_its_element": {"Ba 5d": 0.079, "Bi 6s": 0.006, "Bi 6p": 0.24, "As 4s": 0.011, "As 4p": 0.073}}, "structure": {"cell": {"a": 4.752, "b": 14.203, "c": 8.828}, "sites": [["Ba", "8f", 0, 0.1276, 0.0067], ["Bi", "4c", 0, 0.5001, 0.25], ["As", "4c", 0, 0.6978, 0.25]], "relaxed_in": "r²SCAN+rVV10", "starting_structure": "a calculated one from the Alexandria database"}, "ground_state": {"method": "r²SCAN+rVV10", "program": "our DFT code", "energy_above_hull_meV_per_atom": 76, "magnetic_order": "none"}, "notes_on_the_results": {"notes": ["Within 1.5 eV of the Fermi level the density of states, per eV and atom and averaged over about 0.1 eV, is highest (0.78) at −1.25 eV. Within 1.5 eV of the Fermi level it is lowest (0.11) at +0.05 eV.", "The remaining notes are on the crystal's structure and ground state.", "The ground state's bands, in r²SCAN+rVV10, touch or overlap only slightly, and that functional can close a real gap.", "Spin–orbit coupling takes the ground state's density of states at the Fermi level from 0.13 to 0.08 per eV per atom."]}, "run_times": {"this_property": ["Our DFT code, r²SCAN+rVV10 single point with density of states, 2 runs (8 atoms, 256 k-points, 1,800-point k-mesh for the density of states): 34 to 67 s each on 16 vCPUs.", "Of these, the runs added for the analysis of the shells (methods run: r²SCAN+rVV10) used 18 vCPU-minutes.", "Of these, the runs added for the analysis of the Fermi level (methods run: r²SCAN+rVV10) used 9.1 vCPU-minutes.", "A calculation may also rest on runs that weren't added for it."]}}